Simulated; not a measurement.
{"formula": "Ag3Te", "space_group": "Pm-3m", "property": "relaxed structure and formation energy", "method": {"name": "r²SCAN", "program": "dft", "known_error": "On compounds other than oxides and halides in our tests, it missed measured formation enthalpies by 0.06 eV per atom and volumes by 1.6% on average. Its competing phases and elements may have used any of our builds. Put on one zero, their energies agreed within 0.13 meV per atom in nine of ten, but about one magnetic run in fifty ended in another state."}, "notes": ["A learned potential took the relaxation's first steps, and DFT finished it. No distortion of lower symmetry was looked for, except any that an order of spins or orbitals brings, so the crystal may be unstable against one.", "The values with spin–orbit coupling rest on a further run, with no atom moved. All the others leave it out.", "The hull is built from a list of measured and predicted phases of these elements, in the same method. Most of those were relaxed by a learned potential and then loosely by DFT, which in a few left the potential's cell as it was.", "In our tests the cohesive energies of 22 transition metals missed by 0.4 eV per atom on average, and a compound carries its elements' errors in proportion.", "The states at the Fermi level are averaged over about 0.1 eV.", "The formation energy is relative to fcc Ag and trigonal Te.", "Our list of phases has no other structure of this formula, so none was compared."], "structure": {"cell": {"a": 4.317}, "sites": [["Ag", "3c", 0, 0.5, 0.5], ["Te", "1a", 0, 0, 0]], "relaxed_in": "r²SCAN", "before_relaxation": {"source": "a calculated one from the Alexandria database", "space_group": "Pm-3m", "cell": {"a": 4.338}, "sites": [["Ag", "3c", 0, 0.5, 0.5], ["Te", "1a", 0, 0, 0]]}}, "values": {"formation_energy_eV_per_atom": 0.024, "energy_above_hull_meV_per_atom": 102, "cohesive_energy_eV_per_atom": 2.7, "band_gap_eV": 0.0, "states_at_fermi_level_per_eV_per_atom": 0.2, "unenhanced_sommerfeld_coefficient_mJ_per_K2_per_mol_of_atoms": 0.48, "density_g_per_cm3": 9.31, "volume_Å3_per_atom": 20.12, "magnetic_order": "none", "formation_energy_with_spin_orbit_eV_per_atom": 0.03, "band_gap_with_spin_orbit_eV": 0.0, "states_at_fermi_level_with_spin_orbit_per_eV_per_atom": 0.2, "dimensions_of_bonding": 3, "is_polar": false, "nearest_neighbours_Å": {"Ag–Ag": 3.05, "Ag–Te": 3.05}, "neighbours": {"Ag": "8 Ag at 3.05 Å and 4 Te at 3.05 Å", "Te": "12 Ag at 3.05 Å [TeAg₁₂ cuboctahedron]"}, "lowest_mixture_of_other_formulas": [{"formula": "Ag2Te", "space_group": "P2_1/c", "share_of_atoms": 0.75, "formation_energy_eV_per_atom": -0.103, "structure_is_from": "our own calculations"}, {"formula": "Ag", "share_of_atoms": 0.25}], "energy_above_that_mixture_meV_per_atom": 102}, "notes_on_the_results": {"notes": ["Through its 4 Te, Ag shares edges with 12 Ag, and corners with 20 Ag (Ag–Te–Ag 120 to 180°).", "No lower state came from starting with parallel spins."]}, "run_times": {"relaxation_and_ground_state": ["The learned potential PET-MAD, first guess at the structure, which DFT may not use (4 atoms): 13 s on 4 vCPUs (AMD EPYC).", "r²SCAN single point, 4 runs (4 atoms): from 4 s (500 k-points, light settings) to 7 s (108 k-points, spin-polarised) on 4 vCPUs, summing to 22 s.", "r²SCAN relaxation, 2 runs (4 atoms, 5 steps): 9 s (500 k-points) and 15 s (2,916 k-points) on 4 vCPUs (AMD EPYC).", "r²SCAN single point with band energies (4 atoms, 9×9×9 k-mesh, bands at 118 k-points): 5 s on 4 vCPUs (Intel Xeon).", "r²SCAN single point with density of states (4 atoms, 13×13×13 k-mesh): 9 s on 4 vCPUs (AMD EPYC).", "r²SCAN+SOC single point with density of states (4 atoms, 13×13×13 k-mesh): 9 s on 16 vCPUs (AMD EPYC).", "Together these used 7.3 vCPU-minutes."]}}